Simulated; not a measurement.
{"formula": "Sr2Co2O5", "space_group": "Ima2", "property": "orbital make-up of the electronic states", "method": {"name": "r²SCAN+U (U = 2.3 eV on Co), with Löwdin's projections of the states", "program": "our DFT code", "known_error": "In our tests on eleven compounds of Cr to Ni, VASP's U, which acts on other orbitals than our DFT code's, gave the d states 1 to 9 points more of the valence edge, in one made the lowest empty state another band's, and moved the d states' centre up by up to 0.4 eV and the anion's p down by up to 0.6 in the five where those were compared, while another choice of orbitals often changes a share by 10 to 60% of itself."}, "notes": ["Our DFT code projects the states on free atoms' orbitals, made orthogonal by Löwdin's method, and our own script averages over energy, so counts and shares are approximate.", "A shell's centre is the mean energy of the middle 80% of its filled states, over all its element's atoms, and its marks are the means around their 10% and 90% points. Its count includes its share of the bonds, so a formally empty shell has one too.", "What a shell has below the lowest energy that is counted, as in the 2s bands of N, O and F, is left out, so its count can be short.", "Energies are from the Fermi level, and states are counted down to −12 eV. A shell may have gaps between its marks, so its centre is a mean and needn't be a level. Weight in a distant band can pull a mark far out, and the centre too.", "The U lowers the filled states of the shell that it acts on and raises the empty ones, so these figures depend on its size.", "Densities of states are of both spins, and are converged to about 5%, except beside narrow peaks and in dips. Those at the Fermi level are averaged over about 0.1 eV, so beside a steep edge they take in its tail.", "The rest of the states lies in shells that aren't named, such as most elements' outer s, or in no orbital, as between the atoms. Most metals' empty p shells aren't projected on, so their neighbours' counts and shares take in part of that weight.", "The empty d shell of Sr is projected on for the shares, and not for the counts.", "The d shell of Sr is wide enough to take in part of the neighbours' states, so its weight at the Fermi level can be too high.", "The remaining notes are on the crystal's structure and ground state.", "A real form can lie above another if it is made at high pressure or temperature. DFT can also misrank two forms, as r²SCAN puts rutile above anatase, and hcp Co above bcc.", "r²SCAN+U can choose the wrong magnetic order, or give one to a crystal that really has none."], "caution": "The crystal's structure or ground state is in some doubt; see the notes after the results.", "values": {"filled_shells": {"Co 3d": {"electrons_per_atom": 7.0, "centre_eV": -3.93, "lower_mark_eV": -6.3, "upper_mark_eV": -0.9}, "O 2p": {"electrons_per_atom": 5.2, "centre_eV": -2.54, "lower_mark_eV": -5.1, "upper_mark_eV": -0.8}}, "states_at_the_fermi_level_per_eV_per_atom": 0.31, "mean_states_per_eV_per_atom_in_ranges_from_the_fermi_level": {"−1.5 to 0 eV": 0.76, "−0.3 to 0 eV": 0.4, "0 to 0.3 eV": 0.14, "0 to 1.5 eV": 0.058}, "shares_at_the_fermi_level_percent": {"O 2p": 63, "Co 3d": 32, "Sr 4d": 2, "the rest": 3}, "states_at_the_fermi_level_per_eV_per_atom_of_its_element": {"Sr 4d": 0.024, "Co 3d": 0.45, "O 2p": 0.36}}, "structure": {"cell": {"a": 16.097, "b": 5.471, "c": 5.367}, "sites": [["Sr", "8c", 0.1098, 0.0094, 0], ["Co", "4a", 0, 0, 0.4979], ["Co", "4b", 0.25, 0.5624, 0.0354], ["O", "4b", 0.25, 0.6185, 0.3901], ["O", "8c", 0.0043, 0.7486, 0.2494], ["O", "8c", 0.1436, 0.0311, 0.4878]], "relaxed_in": "r²SCAN+U (U = 2.3 eV on Co)", "starting_structure": "a measured one from the Crystallography Open Database"}, "ground_state": {"method": "r²SCAN+U", "program": "our DFT code", "energy_above_hull_meV_per_atom": 28, "magnetic_order": "ferrimagnetic", "kind_of_order_is_decided_in_this_method": false}, "notes_on_the_results": {"notes": ["Within 1.5 eV of the Fermi level the density of states, per eV and atom and averaged over about 0.1 eV, is highest (1.36) at −1.10 eV. It stays above half of that from −2.38 to −0.73 eV, which reaches beyond those 1.5 eV. Within 1.5 eV of the Fermi level it is lowest (0.024) at +0.90 eV.", "The remaining notes are on the crystal's structure and ground state.", "Another structure of this formula, one from the Materials Project in space group Pnma, lies 26 meV per atom below the crystal.", "The magnetic order is undecided, since the lowest states are too close to rank with confidence.", "The electrons with a U may settle in several states, and this is the lowest that a search found in this cell.", "The crystal comes out as a metal with its U, which suits insulators: a U favours moments, and an order of charges or orbitals that would open a gap can be missed."]}, "run_times": {"this_property": ["Our DFT code, r²SCAN+U single point with density of states, 2 runs (18 atoms, 7×7×7 k-mesh, 13×13×13 k-mesh for the density of states, spin-polarised): 4.1 to 4.7 min each on 16 vCPUs (AMD EPYC).", "Of these, the runs added for the analysis of the shells (methods run: r²SCAN+U) used 75 vCPU-minutes.", "Of these, the runs added for the analysis of the Fermi level (methods run: r²SCAN+U) used 66 vCPU-minutes.", "A calculation may also rest on runs that weren't added for it."]}}